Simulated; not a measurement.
{"formula": "K3Ca2RhO6", "space_group": "C2/m", "property": "relaxed structure and formation energy", "method": {"name": "r²SCAN", "program": "dft", "known_error": "On oxides and halides in our tests, it missed measured formation enthalpies by 0.07 eV per atom and volumes by 1% on average. Its competing phases and elements may have used any of our builds. Put on one zero, their energies agreed within 0.13 meV per atom in nine of ten, but about one magnetic run in fifty ended in another state."}, "notes": ["A learned potential took the relaxation's first steps, and DFT finished it. No distortion of lower symmetry was looked for, except any that an order of spins or orbitals brings, so the crystal may be unstable against one.", "The hull is built from a list of measured and predicted phases of these elements, in the same method. Most of those were relaxed by a learned potential and then loosely by DFT, which in a few left the potential's cell as it was.", "In our tests the cohesive energies of 22 transition metals missed by 0.4 eV per atom on average, and a compound carries its elements' errors in proportion.", "A label such as K1 counts that element's sites, in the structure's order.", "The formation energy is relative to bcc K, fcc Ca, fcc Rh and O₂ molecules.", "Our list of phases has no other structure of this formula, so none was compared.", "Its gap is called direct or indirect in the zone of the magnetic cell, which is twice as large as the crystal's primitive cell and folds its bands.", "The calculation leaves out spin–orbit coupling, which is strong on Rh, and can change or remove the moments, and with them the order and any gap.", "r²SCAN can choose the wrong magnetic order, or give one to a crystal that really has none."], "caution": "Some of these results are doubtful; see the notes after them.", "values": {"formation_energy_eV_per_atom": -1.928, "energy_above_hull_meV_per_atom": 5, "cohesive_energy_eV_per_atom": 4.36, "band_gap_eV": 0.31, "gap_is_direct": false, "least_direct_gap_eV": 0.33, "density_g_per_cm3": 3.75, "volume_Å3_per_atom": 14.61, "magnetic_order": "antiferromagnetic", "kind_of_order_is_decided_in_this_method": true, "net_moment_μB_per_formula_unit": 0.0, "dimensions_of_bonding": 3, "is_polar": false, "nearest_neighbours_Å": {"Rh–O": 1.96, "Ca–O": 2.33, "K–O": 2.63}, "neighbours": {"K1": "6 O (4 at 2.63 and 2 at 2.94 Å)", "K2": "6 O (2 at 2.63, 2 at 2.65 and 2 at 2.85 Å)", "Ca": "6 O (2 at 2.33, 2 at 2.34 and 2 at 2.38 Å) [CaO₆ octahedron, angles 73 to 100°]", "Rh": "6 O (2 at 1.96 and 4 at 2.05 Å) [RhO₆ octahedron]", "O1": "1 Rh at 1.96 Å, 2 Ca at 2.38 Å and 3 K (2 at 2.65 and 1 at 2.94 Å)", "O2": "1 Rh at 2.05 Å, 2 Ca at 2.33 and 2.34 Å and 3 K (2 at 2.63 and 1 at 2.85 Å)"}, "shortest_distances_of_other_pairs_Å": {"K–K": 3.31, "Ca–Ca": 3.31, "Ca–Rh": 3.33, "K–Ca": 3.57, "K–Rh": 3.59}, "lowest_mixture_of_other_formulas": [{"formula": "K3RhO4", "space_group": "P-1", "share_of_atoms": 0.667, "formation_energy_eV_per_atom": -1.291, "structure_is_by_analogy": true}, {"formula": "CaO", "space_group": "Fm-3m", "share_of_atoms": 0.333, "formation_energy_eV_per_atom": -3.219, "structure_is_from": "the Materials Project"}], "energy_above_that_mixture_meV_per_atom": 5}, "structure": {"cell": {"a": 5.758, "b": 10.049, "c": 6.355, "beta": 107.54}, "sites": [["K", "2a", 0, 0, 0], ["K", "4g", 0, 0.3312, 0], ["Ca", "4h", 0, 0.1686, 0.5], ["Rh", "2d", 0, 0.5, 0.5], ["O", "4i", 0.2795, 0, 0.6815], ["O", "8j", 0.2101, 0.3528, 0.6877]], "relaxed_in": "r²SCAN", "before_relaxation": {"source": "a calculated one from the Alexandria database", "space_group": "C2/m", "cell": {"a": 5.858, "b": 10.142, "c": 6.429, "beta": 107.79}, "sites": [["K", "2a", 0, 0, 0], ["K", "4g", 0, 0.3334, 0], ["Ca", "4h", 0, 0.1667, 0.5], ["Rh", "2d", 0, 0.5, 0.5], ["O", "4i", 0.2705, 0, 0.6857], ["O", "8j", 0.2085, 0.3538, 0.6862]]}}, "notes_on_the_results": {"notes": ["Through its 6 O, Ca shares edges with 3 Ca and 3 Rh. Through its 6 O, Rh shares edges with 6 Ca. That count leaves out K.", "Without a U, the gap in r²SCAN of a compound with moments on an open d shell can be several times too narrow."]}, "run_times": {"relaxation_and_ground_state": ["The learned potential PET-MAD, first guess at the structure, which DFT may not use (12 atoms): 13 s on 4 vCPUs (AMD EPYC).", "r²SCAN single point, 7 runs (12 atoms): from 13 s (80 k-points, light settings) to 46 s (63 k-points, spin-polarised) on 4 vCPUs (Intel Xeon), summing to 2.8 min.", "r²SCAN single point, 8 runs (spin-polarised): from 10 s (24 atoms, 40 k-points, light settings) to 37 s (24 atoms, 120 k-points) on 16 vCPUs (Intel Xeon), summing to 2.7 min.", "r²SCAN relaxation (12 atoms, 240 k-points, spin-polarised, 9 steps): 57 s on 16 vCPUs (Intel Xeon).", "r²SCAN single point with band energies, 3 runs (24 atoms, 120 k-points, spin-polarised): from 28 s (bands at 15 k-points) to 99 s (bands at 131 k-points) on 16 vCPUs, summing to 3.0 min.", "Together these used 2.0 vCPU-hours."]}}